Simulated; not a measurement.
{"formula": "ScTaAl2", "space_group": "Pmmm", "property": "magnetic ordering temperature, exchange couplings and magnons", "method": {"name": "r²SCAN linear response, with a classical Monte Carlo", "program": "The DFT code and UppASD 6.0.2"}, "notes": ["The spins are turned slightly, with all the electrons free to relax, and the energy is mapped on E = −Σ J e·e over pairs of unit vectors, so a positive J favours parallel spins.", "The Curie–Weiss temperature is much rougher than an ordering temperature, and can have the wrong sign where couplings compete.", "A coupling's neighbours are the number of such pairs that an atom of its first site has, on average.", "The values leave out spin–orbit coupling.", "The remaining notes are on the crystal's structure and ground state.", "r²SCAN can give a metal moments that are too large, or that the real one lacks, and can choose the wrong order."], "caution": "Some of these results are doubtful; see the notes after them.", "values": {"neel_temperature_K": 67, "mean_field_temperature_K": 203, "curie_weiss_temperature_K": 186, "model_keeps_the_order": true, "magnon_bandwidth_meV": 504, "fastest_magnon_speed_km_per_s": 21, "slowest_magnon_speed_km_per_s": 9.0, "mean_spins_with_what_they_induce_μB": {"Sc": 0.38}, "chief_couplings": [{"pair": "Sc–Sc", "distance_Å": 2.92, "neighbours": 2, "spins": "parallel", "J_meV": 23.3}, {"pair": "Sc–Sc", "distance_Å": 4.09, "neighbours": 2, "spins": "parallel", "J_meV": 0.31}, {"pair": "Sc–Sc", "distance_Å": 5.83, "neighbours": 2, "spins": "parallel", "J_meV": 2.3}, {"pair": "Sc–Sc", "distance_Å": 5.95, "neighbours": 2, "spins": "opposed", "J_meV": -2.0}]}, "structure": {"cell": {"a": 2.917, "b": 4.086, "c": 5.949}, "sites": [["Sc", "1a", 0, 0, 0], ["Ta", "1c", 0, 0, 0.5], ["Al", "2t", 0.5, 0.5, 0.2704]], "relaxed_in": "r²SCAN", "starting_structure": "a calculated one from the Alexandria database"}, "ground_state": {"method": "r²SCAN", "program": "dft", "energy_above_hull_meV_per_atom": 96, "magnetic_order": "antiferromagnetic", "kind_of_order_is_decided_in_this_method": false}, "notes_on_the_results": {"notes": ["In this calculation it is a metal.", "All of one atom's couplings add up to: Sc +52.5 meV. In such a sum each counts as positive where it favours this order. The model fades them out between 12 and 24 Å, and each sum is of the faded ones, though the chief couplings are given whole. In the model, parallel spins lie 2.2 meV per spin above this order, with the structure held.", "In the model this order is stable against every small turn, so no spiral, canting or other order lies lower.", "Moments this small change their size as they turn, which the model leaves out, so the temperatures may be wrong by a factor of two or more.", "The magnons are from linear spin-wave theory without anisotropy. The higher magnons would be broadened by the electrons' spin flips. The model holds these small moments at a fixed size, so its magnons may be far off.", "The response is on a k-mesh of 648 points, with a smearing of 0.1 eV.", "A metal's distant couplings converge slowly. In our test on 142 metals of up to 16 atoms, by the force theorem, a k-mesh 1.5 times as fine, with the couplings faded out by 36 Å, changed the mean-field temperature by a median 1%. It changed those stiffnesses and magnon speeds that we would give as values by a median 3%, and one in ten by over 14%, and it reversed the order's stability against small turns in 9 of the metals.", "The remaining notes are on the crystal's structure and ground state.", "The magnetic order is undecided, since the lowest states are too close to rank with confidence."]}, "run_times": {"this_property": ["r²SCAN single point (8 atoms, 112 k-points, spin-polarised, light settings): 11 s on 4 vCPUs (Intel Xeon).", "r²SCAN single point with exchange couplings (8 atoms, 648 k-points, spin-polarised): 15 min on 8 vCPUs (Intel Xeon).", "UppASD, classical Heisenberg Monte Carlo temperature scan with the model's ground state and spin waves (2 spins and 798 couplings per cell, supercells of some thousands of spins): 6.8 min on 2 vCPUs (AMD EPYC).", "Together these used 2.2 vCPU-hours."]}}